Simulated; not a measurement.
{"formula": "Pd14InTe", "space_group": "P4/mmm", "property": "orbital make-up of the electronic states", "method": {"name": "r²SCAN, with Löwdin's projections of the states", "program": "our DFT code", "known_error": "In our tests on 61 crystals, our DFT code and VASP agreed within 0.05 eV on a centre and 1 point on a share nine times in ten, but another choice of orbitals often changes a share by 10 to 60% of itself, and typically moves a centre by 0.1 eV, or by 0.3 for an early metal's d and 0.7 for a metal's p."}, "notes": ["Our DFT code projects the states on free atoms' orbitals, made orthogonal by Löwdin's method, and our own script averages over energy, so counts and shares are approximate.", "A shell's centre is the mean energy of the middle 80% of its filled states, over all its element's atoms, and its marks are the means around their 10% and 90% points. Its count includes its share of the bonds, so a formally empty shell has one too.", "Energies are from the Fermi level, and states are counted down to −12 eV, or −17 for In 5s, In 5p, Te 5s and Te 5p. A shell may have gaps between its marks, so its centre is a mean and needn't be a level. Weight in a distant band can pull a mark far out, and the centre too.", "Densities of states are of both spins, and are converged to about 5%, except beside narrow peaks and in dips. Those at the Fermi level are averaged over about 0.1 eV, so beside a steep edge they take in its tail.", "The rest of the states lies in shells that aren't named, such as most elements' outer s, or in no orbital, as between the atoms. Most metals' empty p shells aren't projected on, so their neighbours' counts and shares take in part of that weight.", "These states are calculated without spin–orbit coupling, which would split In 5p and Te 5p."], "values": {"filled_shells": {"Pd 4d": {"electrons_per_atom": 9.3, "centre_eV": -2.48, "lower_mark_eV": -4.4, "upper_mark_eV": -0.5}, "In 5s": {"electrons_per_atom": 1.1, "centre_eV": -6.45, "lower_mark_eV": -7.6, "upper_mark_eV": -1.7}, "In 5p": {"electrons_per_atom": 1.9, "centre_eV": -3.73, "lower_mark_eV": -5.8, "upper_mark_eV": -1.2}, "Te 5s": {"electrons_per_atom": 1.7, "centre_eV": -12.61, "lower_mark_eV": -13.4, "upper_mark_eV": -3.6}, "Te 5p": {"electrons_per_atom": 3.7, "centre_eV": -5.61, "lower_mark_eV": -6.8, "upper_mark_eV": -1.7}}, "states_at_the_fermi_level_per_eV_per_atom": 0.86, "mean_states_per_eV_per_atom_in_ranges_from_the_fermi_level": {"−1.5 to 0 eV": 1.65, "−0.3 to 0 eV": 1.51, "0 to 0.3 eV": 0.63, "0 to 1.5 eV": 0.39}, "shares_at_the_fermi_level_percent": {"Pd 4d": 88, "Te 5p": 3, "In 5p": 1, "Te 5s": 1, "the rest": 7}, "states_at_the_fermi_level_per_eV_per_atom_of_its_element": {"Pd 4d": 0.87, "In 5s": 0.061, "In 5p": 0.17, "Te 5s": 0.13, "Te 5p": 0.37}}, "structure": {"cell": {"a": 5.721, "c": 7.605}, "sites": [["Pd", "1a", 0, 0, 0], ["Pd", "1c", 0.5, 0.5, 0], ["Pd", "2e", 0, 0.5, 0.5], ["Pd", "2f", 0, 0.5, 0], ["Pd", "8r", 0.2504, 0.2504, 0.2482], ["In", "1b", 0, 0, 0.5], ["Te", "1d", 0.5, 0.5, 0.5]], "relaxed_in": "r²SCAN", "starting_structure": "a calculated one from the Alexandria database"}, "ground_state": {"method": "r²SCAN", "program": "our DFT code", "energy_above_hull_meV_per_atom": 22, "magnetic_order": "none"}, "notes_on_the_results": {"notes": ["Within 1.5 eV of the Fermi level the density of states, per eV and atom and averaged over about 0.1 eV, is highest (2.29) at the lower end of that range. Within 1.5 eV of the Fermi level it is lowest (0.26) at the upper end of that range."]}, "run_times": {"this_property": ["Our DFT code, r²SCAN single point with density of states (16 atoms, 180 k-points, 1,296-point k-mesh for the density of states): 46 s on 16 vCPUs (Intel Xeon)."]}}